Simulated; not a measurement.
{"formula": "ScNbPt2Sn2", "space_group": "Pmn2_1", "property": "effective masses", "method": {"name": "r²SCAN without spin–orbit coupling or phonons, as the bare bands' conductivity masses, averaged over each edge's carriers at 300 K", "program": "The DFT code and BoltzTraP2 26.3.1", "known_error": "In our tests against HSE06 with spin–orbit coupling, r²SCAN's mean masses were 8% off for the electrons of 12 semiconductors and 13% off for the holes of nine, which were mostly too light."}, "notes": ["A carrier's mass is the harmonic mean over directions.", "The distance to the next band is the least at one k-point, among the states within 0.1 eV of the edge.", "Spin–orbit coupling on its heavy atoms can change the masses markedly.", "Coordinates of k are in the reciprocal axes of the conventional cell.", "The remaining notes are on the crystal's structure and ground state.", "In an intermetallic compound, boride, carbide or silicide of a transition metal, the gap in r²SCAN can be too wide as well as too narrow."], "caution": "The crystal's structure or ground state is in some doubt; see the notes after the results.", "structure": {"cell": {"a": 4.45, "b": 8.914, "c": 6.298}, "sites": [["Sc", "2a", 0, 0.1229, 0], ["Nb", "2a", 0, 0.6254, 0.009], ["Pt", "2a", 0, 0.3842, 0.2664], ["Pt", "2a", 0, 0.865, 0.2437], ["Sn", "2a", 0, 0.1219, 0.4953], ["Sn", "2a", 0, 0.6292, 0.5146]], "relaxed_in": "r²SCAN", "starting_structure": "a calculated one from the Open Quantum Materials Database"}, "values": {"electron_mass_mₑ": 0.78, "electron_masses_by_direction_mₑ": {"along c": 0.52, "along a": 0.69, "along b": 2.0}, "electron_density_of_states_mass_mₑ": 1.3, "effective_density_of_conduction_states_at_300_K_per_cm3": 3.7e+19, "conduction_bottom_at": "zone-boundary point k = (0.5, 0, 0)", "distance_to_the_next_conduction_band_eV": 0.0, "hole_mass_mₑ": 0.86, "hole_masses_by_direction_mₑ": {"along a": 0.43, "along c": 1.1, "along b": 3.7}, "hole_density_of_states_mass_mₑ": 1.1, "effective_density_of_valence_states_at_300_K_per_cm3": 3e+19, "valence_top_at": "zone-boundary point k = (0, 0.5, 0)", "distance_to_the_next_valence_band_eV": 0.19}, "ground_state": {"method": "r²SCAN", "program": "dft", "energy_above_hull_meV_per_atom": 14, "magnetic_order": "none"}, "notes_on_the_results": {"notes": ["Two bands meet at the conduction bottom, to within 5 meV.", "The remaining notes are on the crystal's structure and ground state.", "The crystal lies 14 meV per atom above another structure of this formula, one from our own calculations in space group I-42d."]}, "run_times": {"this_property": ["r²SCAN single point with band energies, 2 runs (12 atoms, 96 k-points): 17 s (bands at 1 k-point) and 38 s (bands at 48 k-points) on 4 vCPUs (AMD EPYC).", "r²SCAN single point with band energies, 5 runs (12 atoms, 96 k-points): from 20 s (bands at 235 k-points) to 34 s (bands at 320 k-points) on 16 vCPUs (AMD EPYC), summing to 2.2 min.", "BoltzTraP2, band interpolation and Boltzmann transport (12 atoms, 7 bands, 657 irreducible k-points): 21 s on 4 vCPUs (AMD EPYC).", "Together these used 41 vCPU-minutes."]}}